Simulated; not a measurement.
{"formula": "Sc6ZnSn2", "space_group": "P-62m", "property": "relaxed structure and formation energy", "method": {"name": "r²SCAN", "program": "dft", "known_error": "On alloys and other crystals with few anions or none in our tests, it missed measured formation enthalpies by 0.05 eV per atom and volumes by 1.5% on average. Its competing phases and elements may have used any of our builds. Put on one zero, their energies agreed within 0.13 meV per atom in nine of ten, but about one magnetic run in fifty ended in another state."}, "notes": ["The values with spin–orbit coupling rest on a further run, with no atom moved and the spins started along c. All the others leave it out.", "The hull is built from a list of measured and predicted phases of these elements, in the same method. Most of those were relaxed by a learned potential and then loosely by DFT, which in a few left the potential's cell as it was.", "In our tests the cohesive energies of 22 transition metals missed by 0.4 eV per atom on average, and a compound carries its elements' errors in proportion.", "The states at the Fermi level are averaged over about 0.1 eV.", "A label such as Sc1 counts that element's sites, in the structure's order.", "The formation energy is relative to hcp Sc (ferromagnetic in r²SCAN, unlike the real metal; the moments lower that metal by about 40 meV per Sc atom), hcp Zn and grey Sn.", "Our list of phases has no other structure of this formula, so none was compared.", "r²SCAN puts grey tin, the reference for Sn, about 0.1 eV per atom too far below white tin, the metal (against the real difference in Mehl et al., arXiv:2010.07168). So a metal's formation energy can be about 0.1 eV too high for each Sn atom, as our fit to measured intermetallics also finds, with a wide scatter. That changes its energy above the hull only where elemental Sn is a competing phase.", "r²SCAN can give a metal moments that are too large, or that the real one lacks, and can choose the wrong order."], "values": {"formation_energy_eV_per_atom": -0.521, "energy_above_hull_meV_per_atom": 25, "cohesive_energy_eV_per_atom": 4.09, "band_gap_eV": 0.0, "states_at_fermi_level_per_eV_per_atom": 0.55, "unenhanced_sommerfeld_coefficient_mJ_per_K2_per_mol_of_atoms": 1.29, "density_g_per_cm3": 4.6, "volume_Å3_per_atom": 22.97, "magnetic_order": "ferromagnetic", "kind_of_order_is_decided_in_this_method": true, "net_moment_μB_per_formula_unit": 4.64, "formation_energy_with_spin_orbit_eV_per_atom": -0.522, "band_gap_with_spin_orbit_eV": 0.0, "states_at_fermi_level_with_spin_orbit_per_eV_per_atom": 0.55, "dimensions_of_bonding": 3, "is_polar": false, "nearest_neighbours_Å": {"Sc–Zn": 2.75, "Sc–Sn": 2.98}, "neighbours": {"Sc1": "4 Sn at 3.08 Å, 1 Zn at 3.13 Å and 6 Sc (2 at 3.37 and 4 at 3.38 Å)", "Sc2": "2 Zn at 2.75 Å, 2 Sn at 2.98 Å and 8 Sc (2 at 3.29, 2 at 3.37 and 4 at 3.38 Å)", "Zn": "9 Sc (6 at 2.75 and 3 at 3.13 Å) [tricapped trigonal prism]", "Sn": "9 Sc (3 at 2.98 and 6 at 3.08 Å)"}, "shortest_distances_of_other_pairs_Å": {"Zn–Zn": 3.98, "Sn–Sn": 3.98}, "lowest_mixture_of_other_formulas": [{"formula": "Sc5Sn3", "space_group": "P6_3/mcm", "share_of_atoms": 0.444, "formation_energy_eV_per_atom": -0.753, "structure_is_from": "the Materials Project"}, {"formula": "Sc2Zn", "space_group": "Pnma", "share_of_atoms": 0.333, "formation_energy_eV_per_atom": -0.295, "structure_is_from": "OQMD"}, {"formula": "Sc3Sn", "space_group": "P6_3/mmc", "share_of_atoms": 0.222, "formation_energy_eV_per_atom": -0.509, "structure_is_from": "the Materials Project"}], "energy_above_that_mixture_meV_per_atom": 25}, "structure": {"cell": {"a": 7.748, "c": 3.976}, "sites": [["Sc", "3f", 0.4043, 0, 0], ["Sc", "3g", 0.7548, 0, 0.5], ["Zn", "1a", 0, 0, 0], ["Sn", "2d", "1/3", "2/3", 0.5]], "relaxed_in": "r²SCAN", "before_relaxation": {"source": "a calculated one from the Alexandria database", "space_group": "P-62m", "cell": {"a": 8.048, "c": 3.641}, "sites": [["Sc", "3f", 0.3892, 0, 0], ["Sc", "3g", 0.738, 0, 0.5], ["Zn", "1a", 0, 0, 0], ["Sn", "2d", "1/3", "2/3", 0.5]]}}, "notes_on_the_results": {"notes": ["DFT reaches this structure both by itself and after a learned potential has taken the relaxation's first steps. No distortion of lower symmetry was looked for, except any that an order of spins or orbitals brings, so the crystal may be unstable against one."]}, "run_times": {"relaxation_and_ground_state": ["The learned potential PET-MAD, first guess at the structure, which DFT may not use (9 atoms): 13 s on 4 vCPUs (Intel Xeon).", "r²SCAN single point, 10 runs (9 atoms): from 10 s (250 k-points, light settings) to 4.0 min (275 k-points, spin-polarised, light settings) on 4 vCPUs, summing to 10 min.", "r²SCAN single point, 8 runs (spin-polarised): from 15 s (18 atoms, 5×5×5 k-mesh, light settings) to 58 s (18 atoms, 240 k-points) on 16 vCPUs (AMD EPYC), summing to 4.2 min.", "r²SCAN relaxation, 4 runs (spin-polarised): from 15 s (9 atoms, 128 k-points, 5 steps) to 34 s (18 atoms, 120 k-points, 4 steps) on 16 vCPUs, summing to 1.8 min.", "r²SCAN relaxation (9 atoms, 112 k-points, spin-polarised, 2 steps): 23 s on 4 vCPUs (Intel Xeon).", "r²SCAN single point, 3 runs (9 atoms, spin-polarised, light settings): from 93 s (250 k-points) to 4.3 min (275 k-points) on 4 vCPUs, summing to 9.2 min.", "r²SCAN single point with band energies (9 atoms, 637 k-points, bands at 128 k-points, spin-polarised): 24 s on 16 vCPUs (AMD EPYC).", "r²SCAN single point with density of states (9 atoms, 128 k-points, 1,024-point k-mesh for the density of states, spin-polarised): 22 s on 16 vCPUs (AMD EPYC).", "r²SCAN+SOC single point with density of states (9 atoms, 128 k-points, 1,024-point k-mesh for the density of states): 36 s on 16 vCPUs (AMD EPYC).", "Together these used 3.3 vCPU-hours."]}}